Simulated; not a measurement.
{"formula": "HoCoSn", "space_group": "Pnma", "property": "plasma frequency and Fermi velocity", "method": {"name": "r²SCAN", "program": "Our DFT code and BoltzTraP2 26.3.1", "known_error": "In our tests on 28 metals, its plasma frequencies missed the measured ones by 13% in the median and were mostly too high, most of all in the magnets Fe and FeSn, at 1.7 and 2.6 times the measured."}, "notes": ["BoltzTraP2 interpolated the bands from 4605 irreducible k-points. The sums over the Fermi surface are at 300 K, without spin–orbit coupling. The plasma frequency is Drude's, unscreened. All electrons are taken to have one mean free path λ, which isn't calculated. Correlations that make electrons heavier are left out.", "These are the figures of the magnetic order that is given, and can change much with that order.", "The remaining notes are on the crystal's structure and ground state.", "Ho is calculated as trivalent, with its 4f electrons held in the core, so their moment and levels are left out. Its PAW file is pslibrary's, regenerated with an added f projector that was set by agreement with VASP.", "r²SCAN puts the magnetic metals Cr, Fe and Co too low in energy beside many of their compounds, so one that has been made can seem unstable, most of all where that element is among its competing phases.", "A non-collinear magnetic order, of which none was calculated, may be lower.", "The ground state's values with spin–orbit coupling are our DFT code's without it, plus the changes that VASP finds in r²SCAN, since our DFT code can't add it with our PAW files that hold 4f electrons in the core.", "r²SCAN can give a metal moments that are too large, or that the real one lacks, and can choose the wrong order."], "caution": "The crystal's structure or ground state is in some doubt; see the notes after the results.", "structure": {"cell": {"a": 7.291, "b": 4.57, "c": 7.428}, "sites": [["Ho", "4c", 0.0234, 0.25, 0.2128], ["Co", "4c", 0.3424, 0.25, 0.9338], ["Sn", "4c", 0.2096, 0.25, 0.6024]], "relaxed_in": "r²SCAN", "starting_structure": "a calculated one from the Materials Project"}, "values": {"plasma_frequency_eV": 1.56, "rms_fermi_velocity_1e5_m_per_s": 1.96, "resistivity_times_mean_free_path_1e-16_ohm_m2": 43.8, "lowest_plasma_frequency_eV": 1.49, "highest_plasma_frequency_eV": 1.62, "resistivity_times_mean_free_path_along_best_axis_1e-16_ohm_m2": 43.5, "resistivity_times_mean_free_path_along_worst_axis_1e-16_ohm_m2": 44.3}, "ground_state": {"method": "r²SCAN", "program": "our DFT code", "energy_above_hull_meV_per_atom": 39, "magnetic_order_without_4f_moments": "antiferromagnetic"}, "notes_on_the_results": {"notes": ["The plasma frequency is 1.62 eV along b, 1.57 along c and 1.49 along a, with a root mean square of 1.56. On their own k-mesh, these sums have 0.50 states per eV and atom at the Fermi level.", "The resistivity times λ is 43.5 × 10⁻¹⁶ Ω m² along c, 43.6 along b and 44.3 along a, with a harmonic mean of 43.8.", "The remaining notes are on the crystal's structure and ground state.", "Learned potentials relaxed some other structures of this formula and put them higher, and DFT didn't calculate them, so one may still be lower."]}, "run_times": {"this_property": ["Our DFT code, r²SCAN single point with band energies, 18 runs (12 atoms, 350 k-points, spin-polarised): from 38 s (bands at 91 k-points) to 1.7 min (bands at 567 k-points) on 16 vCPUs (AMD EPYC), summing to 21 min.", "BoltzTraP2, band interpolation and Boltzmann transport, 4 runs (12 atoms): from 3 s (12 bands, 91 irreducible k-points) to 18 s (14 bands, 1,700 irreducible k-points) on 4 vCPUs (AMD EPYC), summing to 29 s.", "BoltzTraP2, band interpolation and Boltzmann transport (12 atoms, 14 bands, 4,605 irreducible k-points): 74 s on 32 vCPUs (AMD EPYC).", "Together these used 6.3 vCPU-hours."]}}